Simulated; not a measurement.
{"material": "Hg₀.₄₃₇₅Mg₀.₅₆₂₅Te/InSb on InSb(110)", "family": "junctions between semiconductors of different families", "design": {"substrate": "InSb", "face": "110", "first": "Hg0.4375Mg0.5625Te", "second": "InSb"}, "junction": "Hg₀.₄₃₇₅Mg₀.₅₆₂₅Te/InSb on InSb(110)", "substrate": "InSb", "face": "110", "method": "VASP. Each layer is strained to the substrate's lattice and relaxed in r²SCAN+rVV10. Its band edges are HSE06's, plus the shift that spin–orbit coupling gives the valence edge in r²SCAN. A superlattice of the two, relaxed in r²SCAN, lines them up. An alloy's conduction edge is the centre of its lowest unfolded valley. Its valence edge comes from the centre of its cell's three top levels, split again by the standard three-band formula, with its parents' calculated splitting under this strain and the cell's own strength of spin–orbit coupling.", "check_against_measurements": {"summary": "Against 14 measured junctions between families, the barrier for holes missed by 0.38 eV on average and by up to 0.75. Ten have germanium or its tin alloy as one side, six of them from one laboratory, and all ten steps came out too large in size. Only two join a III–V to a II–VI, and both came out about 0.2 eV too small. The other two, with silicon and copper chloride, came out 0.6 eV too small, and silicon-rich layers were left out of these rules after that was seen. Ten were measured on (001), where the offset depends on the interface's make-up, and all were calculated on (110). Barriers for electrons missed by 0.34 on average, their changes were no better than predicting none, and the gaps weren't scored.", "properties": {"barrier for holes": {"bar": "missed, with values 0.38 eV off on average against a bar of 0.34, though its error in a change is 0.17 where predicting no change has 0.49", "least_change_taken_as_resolved": "0.65 eV"}}, "failed": {"barrier for electrons": "an error in a change of 0.34 eV, against a bar of 0.17 and 0.33 for predicting no change"}}, "limits": "The atoms are at rest and the interfaces abrupt. Each layer is taken as coherent and uniform, whether or not it could be grown so. This method's gaps are mostly too small, by up to about 0.3 eV in cubic III–V compounds, 0.5 in cubic II–VI ones and 0.9 in ZnO, so it can close a narrow gap that is really open. Real interfaces between families mix and dope each other, which is left out. Against the centre of the top levels in cells of 256 atoms, in r²SCAN without spin–orbit coupling, an alloy's valence edge was mostly within 0.04 eV, but up to 0.12 too low in alloys of very unlike anions, whose highest, partly localised level lay up to 0.18 above it. The small cell also mixes the valleys, so the conduction edge can lie 0.3 eV above the cell's lowest level, and is then uncertain by about 0.1.", "definition": "A barrier is the step in energy that a carrier meets in passing from the first layer into the second, as the mean of the superlattice's two interfaces. For electrons it is the second layer's conduction edge less the first's, and for holes the first layer's valence edge less the second's.", "barriers_eV": {"HSE06": {"electrons": -0.423, "holes": -0.783}, "HSE06 with spin–orbit coupling": {"electrons": -0.423, "holes": -0.795}}, "alignment_as_calculated": "of type I, with both carriers in the second layer, though its smaller barrier is near enough to zero for the method's error to change the type", "first_layer": {"material": "Hg0.4375Mg0.5625Te", "cell": "one special quasirandom structure of 32 atoms", "unstrained_a_by_Vegards_law_A": 6.49, "mean_strain_in_plane_percent": 0.57, "strain_along_growth_axis_percent": -0.72, "mean_tensile_stress_in_plane_GPa": 0.3, "mean_bond_lengths_A": {"Hg–Te": 2.84, "Mg–Te": 2.795}, "band_gap_eV": {"HSE06": 1.514, "HSE06 with spin–orbit coupling": 1.295}, "HSE06_valleys_above_conduction_edge_eV": {"Γ": [0.0], "L": [0.81, 0.8, 0.93, 0.94], "X": [1.46, 1.46, 1.52], "Δ": [1.54, 1.54, 1.57]}, "splitting_of_top_two_valence_bands_from_its_parents_under_this_strain_eV": 0.035, "small_cells_own_highest_level_above_the_valence_edge_eV": 0.017, "structure_before_relaxing": {"cell_A": [[9.231, 0.0, 0.0], [0.0, 13.054, 0.0], [0.0, 0.0, 9.147]], "symbols": ["Hg", "Te", "Hg", "Te", "Mg", "Te", "Mg", "Te", "Hg", "Te", "Hg", "Te", "Mg", "Te", "Hg", "Te", "Hg", "Te", "Mg", "Te", "Mg", "Te", "Mg", "Te", "Mg", "Te", "Hg", "Te", "Mg", "Te", "Mg", "Te"], "positions_A": [[0.0, 0.0, 1.143], [0.0, 1.632, 3.43], [2.308, 3.264, 3.43], [2.308, 4.895, 1.143], [0.0, 0.0, 5.717], [0.0, 1.632, 8.004], [2.308, 3.264, 8.004], [2.308, 4.895, 5.717], [0.0, 6.527, 1.143], [0.0, 8.159, 3.43], [2.308, 9.79, 3.43], [2.308, 11.422, 1.143], [0.0, 6.527, 5.717], [0.0, 8.159, 8.004], [2.308, 9.79, 8.004], [2.308, 11.422, 5.717], [4.615, 0.0, 1.143], [4.615, 1.632, 3.43], [6.923, 3.264, 3.43], [6.923, 4.895, 1.143], [4.615, 0.0, 5.717], [4.615, 1.632, 8.004], [6.923, 3.264, 8.004], [6.923, 4.895, 5.717], [4.615, 6.527, 1.143], [4.615, 8.159, 3.43], [6.923, 9.79, 3.43], [6.923, 11.422, 1.143], [4.615, 6.527, 5.717], [4.615, 8.159, 8.004], [6.923, 9.79, 8.004], [6.923, 11.422, 5.717]]}, "structure_after_relaxing": {"cell_A": [[9.231, 0.0, 0.0], [0.0, 13.054, 0.0], [0.0, 0.0, 9.113]], "symbols": ["Hg", "Te", "Hg", "Te", "Mg", "Te", "Mg", "Te", "Hg", "Te", "Hg", "Te", "Mg", "Te", "Hg", "Te", "Hg", "Te", "Mg", "Te", "Mg", "Te", "Mg", "Te", "Mg", "Te", "Hg", "Te", "Mg", "Te", "Mg", "Te"], "positions_A": [[-0.002, 0.022, 1.129], [-0.022, 1.65, 3.452], [2.317, 3.267, 3.43], [2.332, 4.903, 1.111], [-0.001, -0.012, 5.697], [-0.001, 1.679, 7.926], [2.307, 3.25, 7.975], [2.318, 4.934, 5.744], [-0.018, 6.508, 1.125], [-0.004, 8.131, 3.448], [2.305, 9.774, 3.421], [2.307, 11.434, 1.133], [-0.004, 6.47, 5.697], [-0.032, 8.159, 7.927], [2.314, 9.762, 7.962], [2.309, 11.475, 5.693], [4.622, 0.013, 1.127], [4.65, 1.641, 3.45], [6.927, 3.267, 3.42], [6.875, 4.867, 1.138], [4.616, -0.012, 5.698], [4.615, 1.674, 7.927], [6.923, 3.257, 7.972], [6.913, 4.897, 5.695], [4.615, 6.523, 1.136], [4.615, 8.123, 3.42], [6.922, 9.788, 3.442], [6.928, 11.413, 1.122], [4.619, 6.518, 5.697], [4.656, 8.14, 7.973], [6.921, 9.781, 7.971], [6.923, 11.463, 5.743]]}}, "second_layer": {"material": "InSb", "cell": "four atoms", "unstrained_a_by_Vegards_law_A": 6.527, "mean_strain_in_plane_percent": 0.0, "strain_along_growth_axis_percent": 0.0, "mean_tensile_stress_in_plane_GPa": 0.0, "mean_bond_lengths_A": {"In–Sb": 2.826}, "band_gap_eV": {"HSE06": 0.308, "HSE06 with spin–orbit coupling": 0.077}, "HSE06_valleys_above_conduction_edge_eV": {"Γ": [-0.0], "L": [0.74, 0.74, 0.74, 0.74], "Δ": [1.42, 1.42, 1.42], "X": [1.55, 1.55, 1.55]}, "r2SCAN_splitting_of_top_two_valence_bands_eV": 0.0, "structure_before_relaxing": {"cell_A": [[4.615, 0.0, 0.0], [0.0, 6.527, 0.0], [0.0, 0.0, 4.615]], "symbols": ["In", "Sb", "In", "Sb"], "positions_A": [[0.0, 0.0, 1.154], [0.0, 1.632, 3.461], [2.308, 3.264, 3.461], [2.308, 4.895, 1.154]]}, "structure_after_relaxing": {"cell_A": [[4.615, 0.0, 0.0], [0.0, 6.527, 0.0], [0.0, 0.0, 4.615]], "symbols": ["In", "Sb", "In", "Sb"], "positions_A": [[0.0, 0.0, 1.154], [0.0, 1.632, 3.461], [2.308, 3.264, 3.461], [2.308, 4.895, 1.154]]}}, "superlattice_before_relaxing": {"cell_A": [[9.231, 0.0, 0.0], [0.0, 13.054, 0.0], [0.0, 0.0, 36.686]], "symbols": ["Hg", "Te", "Hg", "Te", "Mg", "Te", "Mg", "Te", "Hg", "Te", "Hg", "Te", "Mg", "Te", "Hg", "Te", "Hg", "Te", "Mg", "Te", "Mg", "Te", "Mg", "Te", "Mg", "Te", "Hg", "Te", "Mg", "Te", "Mg", "Te", "Hg", "Te", "Hg", "Te", "Mg", "Te", "Mg", "Te", "Hg", "Te", "Hg", "Te", "Mg", "Te", "Hg", "Te", "Hg", "Te", "Mg", "Te", "Mg", "Te", "Mg", "Te", "Mg", "Te", "Hg", "Te", "Mg", "Te", "Mg", "Te", "In", "Sb", "In", "Sb", "In", "Sb", "In", "Sb", "In", "Sb", "In", "Sb", "In", "Sb", "In", "Sb", "In", "Sb", "In", "Sb", "In", "Sb", "In", "Sb", "In", "Sb", "In", "Sb", "In", "Sb", "In", "Sb", "In", "Sb", "In", "Sb", "In", "Sb", "In", "Sb", "In", "Sb", "In", "Sb", "In", "Sb", "In", "Sb", "In", "Sb", "In", "Sb", "In", "Sb", "In", "Sb", "In", "Sb", "In", "Sb", "In", "Sb", "In", "Sb"], "positions_A": [[9.228, 0.022, 1.129], [9.208, 1.65, 3.452], [2.317, 3.267, 3.43], [2.332, 4.903, 1.111], [9.23, 13.042, 5.697], [9.23, 1.679, 7.926], [2.307, 3.25, 7.975], [2.318, 4.934, 5.744], [9.213, 6.508, 1.125], [9.227, 8.131, 3.448], [2.305, 9.774, 3.421], [2.307, 11.434, 1.133], [9.226, 6.47, 5.697], [9.198, 8.159, 7.927], [2.314, 9.762, 7.962], [2.309, 11.475, 5.693], [4.622, 0.013, 1.127], [4.65, 1.641, 3.45], [6.927, 3.267, 3.42], [6.875, 4.867, 1.138], [4.616, 13.042, 5.698], [4.615, 1.674, 7.927], [6.923, 3.257, 7.972], [6.913, 4.897, 5.695], [4.615, 6.523, 1.136], [4.615, 8.123, 3.42], [6.922, 9.788, 3.442], [6.928, 11.413, 1.122], [4.619, 6.518, 5.697], [4.656, 8.14, 7.973], [6.921, 9.781, 7.971], [6.923, 11.463, 5.743], [9.228, 0.022, 10.242], [9.208, 1.65, 12.564], [2.317, 3.267, 12.543], [2.332, 4.903, 10.224], [9.23, 13.042, 14.81], [9.23, 1.679, 17.038], [2.307, 3.25, 17.087], [2.318, 4.934, 14.857], [9.213, 6.508, 10.238], [9.227, 8.131, 12.56], [2.305, 9.774, 12.534], [2.307, 11.434, 10.246], [9.226, 6.47, 14.81], [9.198, 8.159, 17.039], [2.314, 9.762, 17.074], [2.309, 11.475, 14.806], [4.622, 0.013, 10.24], [4.65, 1.641, 12.562], [6.927, 3.267, 12.532], [6.875, 4.867, 10.25], [4.616, 13.042, 14.81], [4.615, 1.674, 17.04], [6.923, 3.257, 17.084], [6.913, 4.897, 14.808], [4.615, 6.523, 10.249], [4.615, 8.123, 12.533], [6.922, 9.788, 12.554], [6.928, 11.413, 10.235], [4.619, 6.518, 14.81], [4.656, 8.14, 17.086], [6.921, 9.781, 17.083], [6.923, 11.463, 14.856], [0.0, 0.0, 19.379], [0.0, 1.632, 21.687], [2.308, 3.264, 21.687], [2.308, 4.895, 19.379], [0.0, 0.0, 23.994], [0.0, 1.632, 26.302], [2.308, 3.264, 26.302], [2.308, 4.895, 23.994], [0.0, 0.0, 28.61], [0.0, 1.632, 30.917], [2.308, 3.264, 30.917], [2.308, 4.895, 28.61], [0.0, 0.0, 33.225], [0.0, 1.632, 35.533], [2.308, 3.264, 35.533], [2.308, 4.895, 33.225], [0.0, 6.527, 19.379], [0.0, 8.159, 21.687], [2.308, 9.79, 21.687], [2.308, 11.422, 19.379], [0.0, 6.527, 23.994], [0.0, 8.159, 26.302], [2.308, 9.79, 26.302], [2.308, 11.422, 23.994], [0.0, 6.527, 28.61], [0.0, 8.159, 30.917], [2.308, 9.79, 30.917], [2.308, 11.422, 28.61], [0.0, 6.527, 33.225], [0.0, 8.159, 35.533], [2.308, 9.79, 35.533], [2.308, 11.422, 33.225], [4.615, 0.0, 19.379], [4.615, 1.632, 21.687], [6.923, 3.264, 21.687], [6.923, 4.895, 19.379], [4.615, 0.0, 23.994], [4.615, 1.632, 26.302], [6.923, 3.264, 26.302], [6.923, 4.895, 23.994], [4.615, 0.0, 28.61], [4.615, 1.632, 30.917], [6.923, 3.264, 30.917], [6.923, 4.895, 28.61], [4.615, 0.0, 33.225], [4.615, 1.632, 35.533], [6.923, 3.264, 35.533], [6.923, 4.895, 33.225], [4.615, 6.527, 19.379], [4.615, 8.159, 21.687], [6.923, 9.79, 21.687], [6.923, 11.422, 19.379], [4.615, 6.527, 23.994], [4.615, 8.159, 26.302], [6.923, 9.79, 26.302], [6.923, 11.422, 23.994], [4.615, 6.527, 28.61], [4.615, 8.159, 30.917], [6.923, 9.79, 30.917], [6.923, 11.422, 28.61], [4.615, 6.527, 33.225], [4.615, 8.159, 35.533], [6.923, 9.79, 35.533], [6.923, 11.422, 33.225]]}, "superlattice_after_relaxing": {"cell_A": [[9.231, 0.0, 0.0], [0.0, 13.054, 0.0], [0.0, 0.0, 36.686]], "symbols": ["Hg", "Te", "Hg", "Te", "Mg", "Te", "Mg", "Te", "Hg", "Te", "Hg", "Te", "Mg", "Te", "Hg", "Te", "Hg", "Te", "Mg", "Te", "Mg", "Te", "Mg", "Te", "Mg", "Te", "Hg", "Te", "Mg", "Te", "Mg", "Te", "Hg", "Te", "Hg", "Te", "Mg", "Te", "Mg", "Te", "Hg", "Te", "Hg", "Te", "Mg", "Te", "Hg", "Te", "Hg", "Te", "Mg", "Te", "Mg", "Te", "Mg", "Te", "Mg", "Te", "Hg", "Te", "Mg", "Te", "Mg", "Te", "In", "Sb", "In", "Sb", "In", "Sb", "In", "Sb", "In", "Sb", "In", "Sb", "In", "Sb", "In", "Sb", "In", "Sb", "In", "Sb", "In", "Sb", "In", "Sb", "In", "Sb", "In", "Sb", "In", "Sb", "In", "Sb", "In", "Sb", "In", "Sb", "In", "Sb", "In", "Sb", "In", "Sb", "In", "Sb", "In", "Sb", "In", "Sb", "In", "Sb", "In", "Sb", "In", "Sb", "In", "Sb", "In", "Sb", "In", "Sb", "In", "Sb", "In", "Sb"], "positions_A": [[9.228, 0.055, 0.996], [9.195, 1.527, 3.473], [2.315, 3.108, 3.48], [2.297, 4.855, 1.191], [9.224, 12.94, 5.723], [9.224, 1.586, 7.939], [2.305, 3.145, 7.976], [2.318, 4.84, 5.76], [9.231, 6.625, 0.973], [9.233, 8.015, 3.478], [2.295, 9.664, 3.43], [2.309, 11.397, 1.171], [9.229, 6.38, 5.735], [9.196, 8.073, 7.949], [2.309, 9.685, 7.955], [2.315, 11.395, 5.69], [4.622, 0.053, 1.004], [4.671, 1.537, 3.468], [6.94, 3.164, 3.445], [6.928, 4.844, 1.194], [4.629, 12.947, 5.716], [4.617, 1.582, 7.938], [6.92, 3.167, 7.962], [6.92, 4.812, 5.7], [4.618, 6.429, 1.185], [4.614, 8.018, 3.468], [6.936, 9.662, 3.451], [6.925, 11.38, 1.179], [4.624, 6.413, 5.745], [4.652, 8.052, 7.997], [6.914, 9.684, 7.964], [6.923, 11.364, 5.748], [9.227, -0.068, 10.259], [9.199, 1.568, 12.584], [2.322, 3.169, 12.526], [2.341, 4.807, 10.215], [9.235, 12.928, 14.799], [9.228, 1.582, 17.048], [2.309, 3.179, 17.074], [2.312, 4.84, 14.846], [9.217, 6.408, 10.253], [9.231, 8.029, 12.58], [2.31, 9.678, 12.54], [2.31, 11.344, 10.256], [9.233, 6.4, 14.844], [9.236, 8.111, 17.062], [2.308, 9.876, 17.265], [2.309, 11.378, 14.81], [4.625, -0.073, 10.257], [4.665, 1.556, 12.587], [6.929, 3.197, 12.518], [6.87, 4.778, 10.237], [4.615, 12.924, 14.805], [4.62, 1.582, 17.049], [6.924, 3.196, 17.048], [6.922, 4.826, 14.789], [4.616, 6.437, 10.263], [4.613, 8.012, 12.559], [6.92, 9.677, 12.524], [6.927, 11.317, 10.224], [4.616, 6.415, 14.842], [4.612, 8.112, 17.068], [6.924, 9.687, 17.051], [6.925, 11.364, 14.829], [-0.055, 0.015, 19.471], [-0.005, 1.749, 21.691], [2.308, 3.387, 21.646], [2.308, 4.905, 19.285], [-0.001, 0.088, 23.979], [-0.001, 1.724, 26.286], [2.307, 3.357, 26.293], [2.307, 4.983, 23.983], [-0.003, 0.096, 28.594], [-0.003, 1.721, 30.906], [2.304, 3.358, 30.917], [2.304, 4.986, 28.605], [-0.003, 0.086, 33.211], [-0.001, 1.715, 35.508], [2.311, 3.321, 35.482], [2.317, 5.009, 33.217], [-0.004, 6.503, 19.449], [-0.012, 8.249, 21.668], [2.308, 9.858, 21.709], [2.308, 11.526, 19.439], [0.0, 6.618, 23.976], [-0.0, 8.25, 26.285], [2.307, 9.882, 26.315], [2.307, 11.507, 24.005], [-0.003, 6.619, 28.589], [-0.003, 8.253, 30.893], [2.305, 9.885, 30.921], [2.305, 11.519, 28.616], [-0.001, 6.622, 33.198], [-0.003, 8.264, 35.483], [2.358, 9.813, 35.493], [2.31, 11.513, 33.235], [4.671, 0.014, 19.47], [4.62, 1.749, 21.689], [6.923, 3.396, 21.661], [6.923, 4.892, 19.285], [4.615, 0.088, 23.977], [4.613, 1.723, 26.283], [6.921, 3.355, 26.296], [6.922, 4.99, 23.994], [4.614, 0.092, 28.588], [4.613, 1.729, 30.891], [6.922, 3.358, 30.921], [6.922, 4.985, 28.608], [4.612, 0.096, 33.191], [4.611, 1.701, 35.505], [6.916, 3.315, 35.473], [6.908, 5.012, 33.219], [4.62, 6.502, 19.451], [4.627, 8.248, 21.671], [6.922, 9.909, 21.66], [6.924, 11.406, 19.277], [4.614, 6.62, 23.983], [4.613, 8.248, 26.297], [6.921, 9.879, 26.299], [6.922, 11.509, 23.989], [4.614, 6.617, 28.605], [4.613, 8.255, 30.909], [6.921, 9.887, 30.918], [6.922, 11.515, 28.606], [4.611, 6.673, 33.248], [4.609, 8.142, 35.644], [6.864, 9.808, 35.493], [6.914, 11.513, 33.236]]}, "run_times": ["r²SCAN+rVV10 relaxation of a strained layer in VASP, 2 runs (4 to 32 atoms): 134 to 5,181 s each on 16 vCPUs (AMD EPYC).", "r²SCAN and HSE06 levels of a strained layer in VASP, 2 runs (4 to 32 atoms): 279 to 3,644 s each on 16 vCPUs (AMD EPYC).", "r²SCAN levels of a strained layer, without and with spin–orbit coupling, in VASP, 2 runs (4 to 32 atoms): 91 to 1,464 s each on 16 vCPUs (AMD EPYC).", "r²SCAN relaxation of the superlattice in VASP, 2 runs (128 atoms): 3,650 to 4,392 s each on 60 vCPUs (AMD EPYC)."]}